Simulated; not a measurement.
{"formula": "RuRh4Pt5", "space_group": "P4/mmm", "property": "orbital make-up of the electronic states", "method": {"name": "r²SCAN, with Löwdin's projections of the states", "program": "our DFT code", "known_error": "In our tests on 61 crystals, our DFT code and VASP agreed within 0.05 eV on a centre and 1 point on a share nine times in ten, but another choice of orbitals often changes a share by 10 to 60% of itself, and typically moves a centre by 0.1 eV, or by 0.3 for an early metal's d and 0.7 for a metal's p."}, "notes": ["Our DFT code projects the states on free atoms' orbitals, made orthogonal by Löwdin's method, and our own script averages over energy, so counts and shares are approximate.", "A shell's centre is the mean energy of the middle 80% of its filled states, over all its element's atoms, and its marks are the means around their 10% and 90% points. Its count includes its share of the bonds, so a formally empty shell has one too.", "Energies are from the Fermi level, and states are counted down to −12 eV. A shell may have gaps between its marks, so its centre is a mean and needn't be a level. Weight in a distant band can pull a mark far out, and the centre too.", "Densities of states are of both spins, and are converged to about 5%, except beside narrow peaks and in dips. Those at the Fermi level are averaged over about 0.1 eV, so beside a steep edge they take in its tail.", "The rest of the states lies in shells that aren't named, such as most elements' outer s, or in no orbital, as between the atoms. Most metals' empty p shells aren't projected on, so their neighbours' counts and shares take in part of that weight.", "These states are calculated without spin–orbit coupling, which would split Pt 5d."], "caution": "The crystal's structure or ground state is in some doubt; see the notes after the results.", "structure": {"cell": {"a": 2.733, "c": 19.388}, "sites": [["Ru", "1a", 0, 0, 0], ["Rh", "2g", 0, 0, 0.2001], ["Rh", "2g", 0, 0, 0.3997], ["Pt", "1d", 0.5, 0.5, 0.5], ["Pt", "2h", 0.5, 0.5, 0.0981], ["Pt", "2h", 0.5, 0.5, 0.2998]], "relaxed_in": "r²SCAN", "starting_structure": "a calculated one from the Alexandria database"}, "values": {"filled_shells": {"Ru 4d": {"electrons_per_atom": 7.2, "centre_eV": -3.06, "lower_mark_eV": -6.2, "upper_mark_eV": -0.5}, "Rh 4d": {"electrons_per_atom": 8.2, "centre_eV": -2.77, "lower_mark_eV": -5.8, "upper_mark_eV": -0.5}, "Pt 5d": {"electrons_per_atom": 8.8, "centre_eV": -3.96, "lower_mark_eV": -6.2, "upper_mark_eV": -1.1}}, "states_at_the_fermi_level_per_eV_per_atom": 1.5, "mean_states_per_eV_per_atom_in_ranges_from_the_fermi_level": {"−1.5 to 0 eV": 1.23, "−0.3 to 0 eV": 1.41, "0 to 0.3 eV": 1.5, "0 to 1.5 eV": 0.88}, "shares_at_the_fermi_level_percent": {"Rh 4d": 47, "Pt 5d": 39, "Ru 4d": 10, "the rest": 4}, "states_at_the_fermi_level_per_eV_per_atom_of_its_element": {"Ru 4d": 1.52, "Rh 4d": 1.76, "Pt 5d": 1.18}}, "ground_state": {"method": "r²SCAN", "program": "our DFT code", "energy_above_hull_meV_per_atom": 26, "magnetic_order": "ferromagnetic", "kind_of_order_is_decided_in_this_method": false}, "notes_on_the_results": {"notes": ["Within 1.5 eV of the Fermi level the density of states, per eV and atom and averaged over about 0.1 eV, is highest (1.52) at +0.05 eV. Within 1.5 eV of the Fermi level it is lowest (0.27) at the upper end of that range.", "The remaining notes are on the crystal's structure and ground state.", "The magnetic order is undecided, since the lowest states are too close to rank with confidence. DFT often gives a metal weak moments that the real one lacks, so this one's may not be real.", "The ground state leaves out spin–orbit coupling, which is strong on Rh, and can change or remove the moments, and with them the order and any gap."]}, "run_times": {"this_property": ["Our DFT code, r²SCAN single point with density of states, 2 runs (10 atoms, 2,304-point k-mesh for the density of states, spin-polarised): 58 s (507 k-points) and 98 s (1,200 k-points) on 16 vCPUs (AMD EPYC)."]}}